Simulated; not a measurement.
{"formula": "Ag2InGaTe4", "space_group": "I-42m", "property": "orbital make-up of the electronic states", "method": {"name": "r²SCAN+rVV10, with Löwdin's projections of the states", "program": "our DFT code", "known_error": "In our tests on 61 crystals, our DFT code and VASP agreed within 0.05 eV on a centre and 1 point on a share nine times in ten, but another choice of orbitals often changes a share by 10 to 60% of itself, and typically moves a centre by 0.1 eV, or by 0.3 for an early metal's d and 0.7 for a metal's p."}, "notes": ["Our DFT code projects the states on free atoms' orbitals, made orthogonal by Löwdin's method, and our own script averages over energy, so counts and shares are approximate.", "A shell's centre is the mean energy of the middle 80% of its filled states, over all its element's atoms, and its marks are the means around their 10% and 90% points. Its count includes its share of the bonds, so a formally empty shell has one too.", "Energies are from the valence-band top, and states are counted down to −12 eV, or −17 for In 5s, In 5p, Ga 4s, Ga 4p, Te 5s and Te 5p. A shell may have gaps between its marks, so its centre is a mean and needn't be a level. Weight in a distant band can pull a mark far out, and the centre too.", "The shares of the highest filled and the lowest empty state are means over any states that are degenerate with them. Those within 0.3 eV can differ, since a flatter band nearby can outweigh that state.", "The rest of the states lies in shells that aren't named, such as most elements' outer s, or in no orbital, as between the atoms. Most metals' empty p shells aren't projected on, so their neighbours' counts and shares take in part of that weight.", "These states are calculated without spin–orbit coupling, which would split In 5p and Te 5p, and could mix or swap the make-up of the band edges.", "The remaining notes are on the crystal's structure and ground state.", "r²SCAN+rVV10 puts Cu's and Ag's filled d levels too high, so such a compound's gap is typically 0.6 to 1.1 eV too narrow, and can close.", "With spin–orbit coupling a gap in r²SCAN+rVV10 is usually too narrow, so it needn't be nearer the real one than the gap without."], "caution": "Some of these results are doubtful; see the notes after them.", "values": {"filled_shells": {"Ag 4d": {"electrons_per_atom": 9.9, "centre_eV": -4.06, "lower_mark_eV": -4.7, "upper_mark_eV": -2.3}, "In 5s": {"electrons_per_atom": 1.1, "centre_eV": -6.31, "lower_mark_eV": -11.3, "upper_mark_eV": -3.6}, "In 5p": {"electrons_per_atom": 1.7, "centre_eV": null, "lower_mark_eV": null, "upper_mark_eV": -1.9}, "Ga 4s": {"electrons_per_atom": 1.2, "centre_eV": -7.42, "lower_mark_eV": -12.1, "upper_mark_eV": -4.4}, "Ga 4p": {"electrons_per_atom": 1.9, "centre_eV": null, "lower_mark_eV": null, "upper_mark_eV": -2.0}, "Te 5s": {"electrons_per_atom": 1.7, "centre_eV": -11.5, "lower_mark_eV": -12.2, "upper_mark_eV": -7.9}, "Te 5p": {"electrons_per_atom": 4.5, "centre_eV": -2.85, "lower_mark_eV": -5.5, "upper_mark_eV": -0.8}}, "shares_within_0.3_eV_of_the_valence_band_top_percent": {"Te 5p": 80, "Ag 4d": 16, "In 5p": 1, "Ga 4p": 1, "the rest": 2}, "shares_within_0.3_eV_of_the_conduction_band_bottom_percent": {"Te 5p": 31, "In 5s": 21, "Te 5s": 15, "Ga 4s": 15, "In 5p": 3, "Ag 4d": 3, "Ga 4p": 2, "the rest": 11}, "shares_of_the_highest_filled_state_percent": {"Te 5p": 82, "Ag 4d": 16, "the rest": 2}, "shares_of_the_lowest_empty_state_percent": {"In 5s": 22, "Te 5p": 21, "Te 5s": 21, "Ga 4s": 16, "Ag 4d": 2, "the rest": 17}}, "structure": {"cell": {"a": 6.249, "c": 12.999}, "sites": [["Ag", "4d", 0, 0.5, 0.25], ["In", "2a", 0, 0, 0], ["Ga", "2b", 0, 0, 0.5], ["Te", "8i", 0.2372, 0.2372, 0.3763]], "relaxed_in": "r²SCAN+rVV10", "starting_structure": "a calculated one from the Alexandria database"}, "ground_state": {"method": "r²SCAN+rVV10", "program": "our DFT code", "energy_above_hull_meV_per_atom": 18, "magnetic_order": "none"}, "notes_on_the_results": {"notes": ["Part of In 5p lies far down, among the s bands, which pull its lower mark down to −11.5 eV, and can pull its centre too, which comes out at −4.71 eV, so neither is given as a value.", "Part of Ga 4p lies far down, among the s bands, which pull its lower mark down to −11.5 eV, and can pull its centre too, which comes out at −5.08 eV, so neither is given as a value.", "At the conduction-band bottom the band is so light that few k-points lie near it, so the shares within 0.3 eV of it may be off by 10 points.", "The remaining notes are on the crystal's structure and ground state.", "Another structure of this formula, one from the Materials Project in space group I-4, lies 17 meV per atom below the crystal."]}, "run_times": {"this_property": ["Our DFT code, r²SCAN+rVV10 single point with density of states (8 atoms, 5×5×5 k-mesh, 10×10×10 k-mesh for the density of states): 26 s on 16 vCPUs (AMD EPYC)."]}}